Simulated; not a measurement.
{"formula": "Ag6NiF8", "space_group": "R-3", "property": "Bader charges", "method": {"name": "r²SCAN+U (U = 2.4 eV on Ni), with Bader's analysis of the density", "program": "our DFT code", "known_error": "In our tests on over 100 crystals, our DFT code's and VASP's mean charges of an element differed by 0.01 e in the median, and by about 0.3 e at most, in perchlorates, where our DFT code's match a calculation with all the electrons."}, "notes": ["A Bader charge is not an oxidation state: in a salt it's usually smaller, and in an alloy it also counts how the atoms share the space.", "Our own script averages the atoms' charges, and gives any maximum of the density on a bond between two like atoms of a non-metal or metalloid to those atoms.", "The remaining notes are on the crystal's structure and ground state.", "In our tests on five chlorides and bromides, the gap in r²SCAN with a U was up to 1.5 eV too narrow. We have tested no fluoride, whose gap may be several eV too narrow.", "r²SCAN+U can choose the wrong magnetic order, or give one to a crystal that really has none."], "caution": "The crystal's structure or ground state is in some doubt; see the notes after the results.", "structure": {"cell": {"a": 7.078, "c": 14.103}, "sites": [["Ag", "18f", 0.0057, 0.4199, 0.0926], ["Ni", "3a", 0, 0, 0], ["F", "6c", 0, 0, 0.3473], ["F", "18f", 0.0272, 0.2435, 0.918]], "relaxed_in": "r²SCAN+U (U = 2.4 eV on Ni)", "starting_structure": "a calculated one from the Alexandria database"}, "values": {"mean_charges_e": {"Ag": 0.75, "Ni": 1.47, "F": -0.75}, "mean_basin_volumes_Å3": {"Ag": 17.1, "Ni": 8.3, "F": 11.6}}, "ground_state": {"method": "r²SCAN+U", "program": "our DFT code", "energy_above_hull_meV_per_atom": 16, "magnetic_order": "ferromagnetic", "kind_of_order_is_decided_in_this_method": false}, "notes_on_the_results": {"notes": ["The remaining notes are on the crystal's structure and ground state.", "The magnetic order is undecided, since the lowest states are too close to rank with confidence."]}, "run_times": {"this_property": ["Our DFT code, r²SCAN+U single point with Bader charges (15 atoms, 6×6×6 k-mesh, spin-polarised): 35 s on 16 vCPUs (AMD EPYC)."]}}